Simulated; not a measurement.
{"formula": "MoPt", "space_group": "Pmma", "property": "relaxed structure and ground state", "method": {"name": "PBE0", "program": "dft", "in_general": "The crystal is relaxed with density functional theory in a plane-wave PAW code, using PBE0, a hybrid functional with a quarter of exact exchange, with spin. DFT starts from a learned potential's guess (PET-MAD or PET-OMat) where that lies near the starting structure, and from the starting structure too where the guess goes far. A few collinear magnetic orders are tried wherever a moment survives, and the relaxation keeps the starting symmetry unless such an order lowers it. All this is at 0 K, for perfectly ordered crystals, without zero-point energy, spin–orbit coupling, a Hubbard U or long-range dispersion forces. Here r²SCAN relaxes each crystal first and searches its magnetic orders. PBE0 then relaxes it again on a coarser k-mesh, and its energy is corrected to the usual mesh by the change that r²SCAN shows between the two. In HSE06, where we tested it, that leaves an error of about 2 meV per atom in an insulator, and up to 20 in a metal. Where both functionals give a crystal no moments and a gap of over 0.15 eV, and r²SCAN shows that the coarser mesh displaces its structure, that is corrected in the same way."}, "notes": ["PBE0 began from r²SCAN's result, and ran on a coarser k-mesh. Its energy is corrected to the usual mesh by the change that r²SCAN shows between the two, which in a metal leaves it uncertain by 5 to 20 meV per atom."], "values": {"volume_Å3_per_atom": 14.91, "density_g_per_cm3": 16.21, "formation_energy_eV_per_atom": -0.358, "band_gap_eV": 0.0, "magnetic_order": "none"}, "structure": {"cell": {"a": 4.445, "b": 2.713, "c": 4.943}, "sites": [["Mo", "2e", 0.25, 0, 0.1613], ["Pt", "2f", 0.25, 0.5, 0.6625]], "relaxed_in": "PBE0", "starting_structure": "a calculated one from the Materials Project", "before_relaxation": {"space_group": "Pmma", "cell": {"a": 4.477, "b": 2.734, "c": 4.958}, "sites": [["Mo", "2e", 0.25, 0, 0.1618], ["Pt", "2f", 0.25, 0.5, 0.6627]]}}, "notes_on_the_results": {"notes": ["Relaxed MoPt: space group Pmma, 4 atoms in the primitive cell, 14.91 Å³ per atom, 16.21 g/cm³", "Neighbours: Mo has 4 Mo (2 at 2.71 and 2 at 2.74 Å) and 8 Pt (4 at 2.75, 2 at 2.81 and 2 at 2.82 Å) [anticuboctahedron]. Pt has 4 Pt (2 at 2.71 and 2 at 2.74 Å) and 8 Mo (4 at 2.75, 2 at 2.81 and 2 at 2.82 Å) [anticuboctahedron].", "Formation energy: −0.358 eV per atom, from bcc Mo (space group Im-3m) and fcc Pt (space group Fm-3m, ferromagnetic in the lowest state that our search found in PBE0, unlike the real metal).", "Magnetism: no moments. No lower state with moments came from a search in r²SCAN, or from a start with high spins in PBE0.", "r²SCAN had relaxed the crystal to 15.12 Å³ per atom.", "Band gap (PBE0): none, so it is a metal."]}, "run_times": {"this_calculation": ["r²SCAN single point, 14 runs: from 4 s (4 atoms, 144 k-points, spin-polarised) to 37 s (8 atoms, 264 k-points, spin-polarised, light settings) on 4 vCPUs, summing to 2.5 min.", "r²SCAN relaxation, 2 runs (4 atoms, 6 steps): 7 s (600 k-points) and 38 s (3,520 k-points) on 4 vCPUs.", "PBE0 single point, 3 runs (4 atoms, 432 k-points): from 63 s to 2.5 min (spin-polarised) on 16 vCPUs (AMD EPYC), summing to 5.8 min.", "PBE0 relaxation (4 atoms, 432 k-points, 5 steps): 8.9 min on 16 vCPUs (AMD EPYC).", "Together these used 4.1 vCPU-hours."]}}